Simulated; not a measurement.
{"formula": "Ba6SrZr(BO3)6", "space_group": "R-3", "property": "spin–orbit splittings at the band edges", "method": {"name": "r²SCAN with spin–orbit coupling", "program": "dft", "known_error": "In our tests on 11 semiconductors with no atom heavier than tellurium, r²SCAN's split-off energies were typically 5% under the measured ones (in Carrier and Wei, arXiv:cond-mat/0403409), while its gaps are usually too narrow, and its spin splittings have had only one test against measurement (Sakano et al., arXiv:1205.3005)."}, "notes": ["The bands, and so the gap, were made self-consistent with spin–orbit coupling, with no atom moved.", "The crystal has an inversion, which with time reversal keeps every level twofold, so no band's spins are split.", "Coordinates of k are in the reciprocal axes of the conventional cell.", "The remaining notes are on the crystal's structure and ground state.", "The gap in r²SCAN is typically 20 to 30% too narrow, by our tests."], "values": {"r²SCAN_gap_without_the_coupling_eV": 4.69, "r²SCAN_gap_with_the_coupling_eV": 4.68, "valence_top_at": "zone-boundary point k = (0, 1, 0.5)", "conduction_bottom_at": "Γ", "valence_spin_splitting_meV": 0, "valence_spin_splitting_coefficient_α_eV_Å": 0, "conduction_split_off_energy_eV": 0.072, "conduction_spin_splitting_meV": 0, "conduction_spin_splitting_coefficient_α_eV_Å": 0}, "structure": {"cell": {"a": 12.982, "c": 9.627}, "sites": [["Ba", "18f", 0.0371, 0.4678, 0.3092], ["Sr", "3a", 0, 0, 0], ["Zr", "3b", 0, 0, 0.5], ["B", "18f", 0.0596, 0.1925, 0.2433], ["O", "18f", 0.0092, 0.2575, 0.1995], ["O", "18f", 0.0377, 0.8692, 0.1605], ["O", "18f", 0.0423, 0.1517, 0.3822]], "relaxed_in": "r²SCAN", "starting_structure": "a calculated one from the Materials Cloud three-dimensional crystals database, as copied in the data set Massive Atomic Diversity"}, "ground_state": {"method": "r²SCAN", "program": "dft", "energy_above_hull_meV_per_atom": 0, "magnetic_order": "none"}, "notes_on_the_results": {"notes": ["Without the coupling, the conduction edge at Γ has three levels within 50 meV. With it, the second pair of levels there lies 40 meV higher than the first, and the third 101 meV higher. That fits one threefold level which the crystal field has split, with a split-off energy of 72 meV, though the levels' orbitals weren't examined.", "Without the coupling, the valence edge isn't a threefold level that lies clear of the other bands, so it gets no split-off energy."]}, "run_times": {"this_property": ["r²SCAN+SOC single point with band energies (32 atoms, 3×3×3 k-mesh, with a search for the band edges over many further k-points): 26 s on 16 vCPUs (AMD EPYC)."]}}